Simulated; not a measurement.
{"material": "amorphous Ho₀.₇Si₀.₃O₁.₄₁N₀.₁₆ on Ge", "family": "amorphous insulators on silicon, germanium and other cubic channels", "design": {"channel": "Ge", "host": "Ho", "guest": "Si", "share": 0.3, "nitrogen": 0.1}, "what": "one periodic stack of amorphous Ho₀.₇Si₀.₃O₁.₄₁N₀.₁₆ and Ge(001), with two interfaces", "formula": "Ho35Ge88N9O85Si15", "method": "A stack is periodic, with two abrupt interfaces on Ge(001), and has no native oxide, interlayer, hydrogen or fixed charge. The insulator has just enough extra anions to take the electrons of the faces' cut bonds. The insulator was melted and quenched between the faces by the learned potential PET-MAD, with every mass set to 25 u, under restraints that keep the channel whole, its back bonds free of anions, the anions apart and the film unpolarised. Then r²SCAN relaxed it for up to about eight steps at one k-point, with the channel's inner planes held, and lined up the two sides by the potentials at their atoms. The insulator's edges are medians over 6 cells of the glass alone, which PET-MAD quenched and r²SCAN relaxed. They are from PBE0 with 1/ε∞ of exact exchange, in one snapshot of PET-MAD's zero-point and 300 K vibrations. The channel's edges are HSE06's at r²SCAN's lattice, with the valence edge raised as spin–orbit coupling raises r²SCAN's. The code is our DFT code, but for the channel's lattice and spin–orbit shift and the glass's ε∞, which are VASP's.", "check_against_measurements": {"summary": "This method failed its check, against internal photoemission from one group on 12 channels and photoemission from seven groups on silicon. Between channels, a change in the insulator's conduction edge over the channel's valence edge was 0.68 eV off (root mean square), where 0.5 was allowed and predicting no change gives 0.70. A change of insulator was 0.69 eV off for electrons, against 0.64, and 0.87 for holes, against 0.92. Without silica, both were about twice as far off as predicting no change. Against internal photoemission, the conduction edges of insulators other than silica lay 0.5 eV too low on silicon, on average, and 0.5 eV too high on germanium. Barriers for holes were 0.7 eV too high on average, and Al₂O₃'s and HfO₂'s on silicon 0.9 to 2.3 eV too high. Nine of the alloy channels weren't compared, SiGe among them. The channel's gap, which the barrier for electrons subtracts, is unchecked, as are the density, the permittivity and the bonds.", "properties": {}}, "known_limit": "Where our DFT code holds a lanthanide's 4f shell in the core, it uses pslibrary's PAW files with an added f projector. That projector was set by agreement with VASP, so a repeat in VASP isn't wholly independent.", "caveats": ["The potential feels no long-range field, and it sets where the ions near the interface end up, and so the interface's dipole. Melting eight pairs again in r²SCAN moved their mean barriers by up to 0.7 eV, and the standard errors leave that out.", "A stack has a gap if r²SCAN gives it over 0.3 eV at its one k-point. The others are averaged in, and the mean is unsound if they are the majority.", "The learned potential treated Ho as Y. DFT has Ho with its 4f shell in the core, so the edges leave out any 4f levels.", "By our own rule, a cell is partly crystallised if its cations' strongest Bragg peak is over half a perfect crystal's. Glassy ones have 0.15 to 0.4 of it, and some lie between.", "The hybrid's gaps of these glasses can miss those of real films by about 2 eV either way. Silica's is 9.9 eV against a measured 8.9 (Afanas'ev and Stesmans, 2000)."], "this_stack": {"electron_barrier_ev": 2.478, "hole_barrier_ev": 2.496, "r2scan_gap_at_one_k_point_ev": 0.462}, "mean_of_all_stacks": {"electron_barrier_ev": 2.569, "hole_barrier_ev": 2.404, "percent_with_a_gap": 90.0}, "partly_crystallised": false, "strongest_bragg_peak_of_the_cations": 0.27, "mean_atom_of_the_channel_faces": {"bonds_to_insulator_anions": 2.062, "bonds_to_insulator_cations": 0.0, "bonds_along_the_face": 0.0, "share_with_under_four_bonds": 0.125}, "largest_force_left_ev_angstrom": 0.577, "quench_ps": 13.8, "structure_from_learned_potential": {"lattice_angstrom": [[11.361, 0.0, 0.0], [0.0, 11.361, 0.0], [0.0, 0.0, 32.188]], "sites_fractional": [["Ge", 0.0234, 0.0282, 0.4349], ["Ge", 0.2331, 0.2016, 0.4523], ["Ge", 0.9926, 0.4661, 0.441], ["Ge", 0.2742, 0.7845, 0.4614], ["Ge", 0.4912, 0.981, 0.4391], ["Ge", 0.7484, 0.2686, 0.4403], ["Ge", 0.5297, 0.5313, 0.4375], ["Ge", 0.7611, 0.7159, 0.4501], ["Ge", 0.1479, 0.3616, 0.4029], ["Ge", 0.3685, 0.1165, 0.3983], ["Ge", 0.135, 0.8667, 0.4024], ["Ge", 0.3747, 0.6477, 0.4017], ["Ge", 0.6229, 0.3819, 0.3935], ["Ge", 0.8637, 0.1239, 0.3981], ["Ge", 0.6396, 0.8618, 0.4023], ["Ge", 0.8851, 0.6154, 0.3981], ["Ge", 0.0036, 0.2519, 0.3561], ["Ge", 0.2475, 0.9951, 0.3533], ["Ge", 0.0039, 0.7497, 0.3554], ["Ge", 0.2568, 0.505, 0.3572], ["Ge", 0.4953, 0.2473, 0.3542], ["Ge", 0.7462, 0.9946, 0.3545], ["Ge", 0.5051, 0.7523, 0.3543], ["Ge", 0.754, 0.5018, 0.3517], ["Ge", 0.125, 0.125, 0.3088], ["Ge", 0.375, 0.375, 0.3088], ["Ge", 0.125, 0.625, 0.3088], ["Ge", 0.375, 0.875, 0.3088], ["Ge", 0.625, 0.125, 0.3088], ["Ge", 0.875, 0.375, 0.3088], ["Ge", 0.625, 0.625, 0.3088], ["Ge", 0.875, 0.875, 0.3088], ["Ge", 0.0, 0.0, 0.2647], ["Ge", 0.25, 0.25, 0.2647], ["Ge", 0.0, 0.5, 0.2647], ["Ge", 0.25, 0.75, 0.2647], ["Ge", 0.5, 0.0, 0.2647], ["Ge", 0.75, 0.25, 0.2647], ["Ge", 0.5, 0.5, 0.2647], ["Ge", 0.75, 0.75, 0.2647], ["Ge", 0.125, 0.375, 0.2206], ["Ge", 0.375, 0.125, 0.2206], ["Ge", 0.125, 0.875, 0.2206], ["Ge", 0.375, 0.625, 0.2206], ["Ge", 0.625, 0.375, 0.2206], ["Ge", 0.875, 0.125, 0.2206], ["Ge", 0.625, 0.875, 0.2206], ["Ge", 0.875, 0.625, 0.2206], ["Ge", 0.0, 0.25, 0.1765], ["Ge", 0.25, 0.0, 0.1765], ["Ge", 0.0, 0.75, 0.1765], ["Ge", 0.25, 0.5, 0.1765], ["Ge", 0.5, 0.25, 0.1765], ["Ge", 0.75, 0.0, 0.1765], ["Ge", 0.5, 0.75, 0.1765], ["Ge", 0.75, 0.5, 0.1765], ["Ge", 0.125, 0.125, 0.1324], ["Ge", 0.375, 0.375, 0.1324], ["Ge", 0.125, 0.625, 0.1324], ["Ge", 0.375, 0.875, 0.1324], ["Ge", 0.625, 0.125, 0.1324], ["Ge", 0.875, 0.375, 0.1324], ["Ge", 0.625, 0.625, 0.1324], ["Ge", 0.875, 0.875, 0.1324], ["Ge", 0.9989, 0.0043, 0.0853], ["Ge", 0.2501, 0.2528, 0.0859], ["Ge", 0.0011, 0.5007, 0.0875], ["Ge", 0.2437, 0.7581, 0.0894], ["Ge", 0.5039, 0.9991, 0.0884], ["Ge", 0.7501, 0.2471, 0.0851], ["Ge", 0.4958, 0.5041, 0.0853], ["Ge", 0.7539, 0.7452, 0.0876], ["Ge", 0.1269, 0.3843, 0.041], ["Ge", 0.3773, 0.1209, 0.0451], ["Ge", 0.1271, 0.8784, 0.0413], ["Ge", 0.3702, 0.6497, 0.0434], ["Ge", 0.6262, 0.3784, 0.0408], ["Ge", 0.872, 0.1201, 0.0369], ["Ge", 0.6336, 0.8763, 0.0457], ["Ge", 0.876, 0.6204, 0.0421], ["Ge", 0.9756, 0.2854, 0.9957], ["Ge", 0.2767, 0.9876, 0.9969], ["Ge", 0.9959, 0.7555, 0.9944], ["Ge", 0.22, 0.5511, 0.9984], ["Ge", 0.4987, 0.2399, 0.9976], ["Ge", 0.7733, 0.9538, 0.9877], ["Ge", 0.4873, 0.7909, 0.9972], ["Ge", 0.7616, 0.4933, 0.9921], ["O", 0.3349, 0.7524, 0.7553], ["Ho", 0.6916, 0.8202, 0.6609], ["Ho", 0.2647, 0.6131, 0.8892], ["O", 0.2099, 0.0798, 0.9581], ["Ho", 0.2695, 0.1251, 0.5686], ["Ho", 0.6993, 0.2782, 0.904], ["Ho", 0.3971, 0.2627, 0.7447], ["O", 0.6984, 0.8972, 0.542], ["N", 0.6487, 0.6131, 0.7635], ["O", 0.2518, 0.6121, 0.6909], ["N", 0.8684, 0.3848, 0.9707], ["N", 0.409, 0.9181, 0.9763], ["Si", 0.2728, 0.471, 0.6989], ["O", 0.7485, 0.4723, 0.698], ["O", 0.0026, 0.5013, 0.4957], ["O", 0.7497, 0.6495, 0.6283], ["Ho", 0.4979, 0.2657, 0.5122], ["O", 0.3716, 0.0902, 0.6305], ["Si", 0.8274, 0.5464, 0.8655], ["O", 0.4232, 0.3959, 0.5539], ["O", 0.6364, 0.2952, 0.8381], ["Si", 0.7028, 0.6985, 0.8043], ["Ho", 0.72, 0.6946, 0.56], ["Ho", 0.3719, 0.3933, 0.6181], ["O", 0.5408, 0.844, 0.8866], ["O", 0.8465, 0.0428, 0.9451], ["Ho", 0.1371, 0.598, 0.6253], ["Ho", 0.5454, 0.4729, 0.8372], ["Ho", 0.0135, 0.762, 0.8295], ["Si", 0.2665, 0.7545, 0.7996], ["O", 0.286, 0.8909, 0.6665], ["N", 0.0965, 0.1306, 0.4655], ["O", 0.0014, 0.5985, 0.7503], ["O", 0.1269, 0.165, 0.8714], ["O", 0.1538, 0.8434, 0.7889], ["O", 0.5423, 0.063, 0.4814], ["Ho", 0.5606, 0.1511, 0.6253], ["O", 0.0541, 0.733, 0.6621], ["O", 0.5961, 0.9348, 0.6108], ["O", 0.5527, 0.6875, 0.961], ["O", 0.8886, 0.1155, 0.8759], ["O", 0.24, 0.1759, 0.787], ["Ho", 0.9721, 0.2035, 0.8233], ["Si", 0.9581, 0.5045, 0.7844], ["O", 0.267, 0.7866, 0.9173], ["O", 0.8936, 0.2984, 0.5795], ["O", 0.6982, 0.2785, 0.4926], ["O", 0.3652, 0.1148, 0.8856], ["O", 0.5526, 0.1477, 0.6947], ["Ho", 0.8586, 0.9292, 0.7453], ["O", 0.4026, 0.4094, 0.6919], ["O", 0.3934, 0.3223, 0.9676], ["Si", 0.8395, 0.1896, 0.6076], ["Si", 0.1885, 0.8562, 0.5547], ["Ho", 0.8354, 0.2731, 0.7155], ["O", 0.5871, 0.1436, 0.7722], ["O", 0.0859, 0.6138, 0.9735], ["O", 0.4719, 0.4537, 0.4796], ["O", 0.2006, 0.421, 0.6582], ["O", 0.3312, 0.5864, 0.6009], ["Ho", 0.0613, 0.2942, 0.6377], ["Ho", 0.5059, 0.9404, 0.5359], ["O", 0.6697, 0.085, 0.888], ["Ho", 0.7122, 0.7531, 0.9187], ["O", 0.8726, 0.3654, 0.4521], ["Si", 0.4823, 0.7746, 0.849], ["O", 0.9754, 0.4899, 0.6382], ["O", 0.8155, 0.8856, 0.8829], ["O", 0.6317, 0.3649, 0.7597], ["O", 0.8491, 0.4062, 0.8763], ["Ho", 0.9042, 0.621, 0.6842], ["O", 0.8469, 0.8109, 0.9779], ["O", 0.1824, 0.4271, 0.8864], ["O", 0.0758, 0.6951, 0.8902], ["O", 0.2355, 0.409, 0.742], ["O", 0.9351, 0.5752, 0.8299], ["O", 0.2141, 0.2814, 0.595], ["O", 0.9912, 0.0588, 0.7828], ["Si", 0.2891, 0.0385, 0.667], ["O", 0.5638, 0.3431, 0.6215], ["O", 0.6582, 0.9181, 0.9524], ["O", 0.1551, 0.0848, 0.6573], ["O", 0.0592, 0.2691, 0.9468], ["N", 0.6247, 0.9192, 0.7266], ["O", 0.4674, 0.1222, 0.559], ["O", 0.3129, 0.0945, 0.7131], ["Ho", 0.2563, 0.2525, 0.9184], ["O", 0.332, 0.8708, 0.5639], ["Ho", 0.2218, 0.4302, 0.8088], ["O", 0.57, 0.4243, 0.9039], ["O", 0.7916, 0.2667, 0.6483], ["O", 0.9531, 0.1187, 0.6239], ["Ho", 0.5003, 0.4969, 0.9587], ["O", 0.8358, 0.7889, 0.7014], ["O", 0.3593, 0.8362, 0.8304], ["O", 0.846, 0.7212, 0.4973], ["N", 0.2124, 0.6308, 0.8199], ["O", 0.2556, 0.6519, 0.4914], ["O", 0.7409, 0.5041, 0.5573], ["O", 0.1053, 0.919, 0.876], ["Ho", 0.0502, 0.6882, 0.5096], ["Si", 0.6678, 0.2502, 0.7922], ["Ho", 0.5068, 0.0148, 0.9205], ["O", 0.6411, 0.6201, 0.4655], ["O", 0.3102, 0.2132, 0.4994], ["Ho", 0.0223, 0.9404, 0.6355], ["O", 0.8311, 0.4533, 0.7693], ["O", 0.0363, 0.9377, 0.7088], ["O", 0.0307, 0.3878, 0.7979], ["O", 0.0568, 0.8581, 0.9516], ["Si", 0.7056, 0.4877, 0.7461], ["N", 0.7048, 0.6123, 0.8483], ["O", 0.526, 0.7097, 0.5606], ["Ho", 0.4041, 0.5709, 0.5329], ["O", 0.8053, 0.2269, 0.7872], ["O", 0.3105, 0.5386, 0.953], ["N", 0.731, 0.1123, 0.5863], ["O", 0.0141, 0.2545, 0.7047], ["Si", 0.6271, 0.066, 0.7266], ["O", 0.4049, 0.8739, 0.4731], ["O", 0.1692, 0.8581, 0.5019], ["Ho", 0.1158, 0.11, 0.7318], ["Ho", 0.4112, 0.7579, 0.6191], ["Ho", 0.0395, 0.0651, 0.9228], ["Ho", 0.5175, 0.7596, 0.7371], ["Si", 0.1317, 0.815, 0.911], ["O", 0.1343, 0.9763, 0.5753], ["O", 0.5231, 0.7304, 0.6707], ["O", 0.406, 0.3817, 0.8048], ["Si", 0.7253, 0.9657, 0.5856], ["O", 0.862, 0.6089, 0.9094], ["O", 0.5861, 0.1812, 0.9568], ["O", 0.827, 0.8948, 0.6115], ["Si", 0.7943, 0.0203, 0.8955], ["N", 0.1135, 0.7346, 0.5708], ["O", 0.5778, 0.7794, 0.81], ["O", 0.4478, 0.638, 0.8606], ["Ho", 0.005, 0.4672, 0.9226], ["Ho", 0.7266, 0.4457, 0.6243], ["Ho", 0.8454, 0.3871, 0.5233], ["O", 0.8206, 0.7807, 0.7967], ["Ho", 0.2461, 0.0484, 0.8379], ["Ho", 0.1722, 0.7861, 0.7129], ["O", 0.7705, 0.093, 0.7197]]}, "structure_after_r2scan": {"lattice_angstrom": [[11.361, 0.0, 0.0], [0.0, 11.361, 0.0], [0.0, 0.0, 32.188]], "sites_fractional": [["Ge", 0.0181, 0.0295, 0.4354], ["Ge", 0.2339, 0.1991, 0.4512], ["Ge", 0.9903, 0.4603, 0.4407], ["Ge", 0.2687, 0.7794, 0.459], ["Ge", 0.4886, 0.9755, 0.4395], ["Ge", 0.7436, 0.2692, 0.4394], ["Ge", 0.5224, 0.5263, 0.4368], ["Ge", 0.7569, 0.7069, 0.4497], ["Ge", 0.1466, 0.3592, 0.4032], ["Ge", 0.3686, 0.1111, 0.3984], ["Ge", 0.1306, 0.8706, 0.4024], ["Ge", 0.3716, 0.6466, 0.4017], ["Ge", 0.6184, 0.3803, 0.393], ["Ge", 0.8595, 0.1226, 0.3984], ["Ge", 0.6391, 0.859, 0.4034], ["Ge", 0.8854, 0.6123, 0.3982], ["Ge", 0.0009, 0.2506, 0.3562], ["Ge", 0.2461, 0.9935, 0.3526], ["Ge", 0.0022, 0.7494, 0.3549], ["Ge", 0.2545, 0.5037, 0.3566], ["Ge", 0.4933, 0.2444, 0.3536], ["Ge", 0.7442, 0.9931, 0.3542], ["Ge", 0.5037, 0.7507, 0.3543], ["Ge", 0.7527, 0.4997, 0.3516], ["Ge", 0.125, 0.125, 0.3088], ["Ge", 0.375, 0.375, 0.3088], ["Ge", 0.125, 0.625, 0.3088], ["Ge", 0.375, 0.875, 0.3088], ["Ge", 0.625, 0.125, 0.3088], ["Ge", 0.875, 0.375, 0.3088], ["Ge", 0.625, 0.625, 0.3088], ["Ge", 0.875, 0.875, 0.3088], ["Ge", 0.0, 0.0, 0.2647], ["Ge", 0.25, 0.25, 0.2647], ["Ge", 0.0, 0.5, 0.2647], ["Ge", 0.25, 0.75, 0.2647], ["Ge", 0.5, 0.0, 0.2647], ["Ge", 0.75, 0.25, 0.2647], ["Ge", 0.5, 0.5, 0.2647], ["Ge", 0.75, 0.75, 0.2647], ["Ge", 0.125, 0.375, 0.2206], ["Ge", 0.375, 0.125, 0.2206], ["Ge", 0.125, 0.875, 0.2206], ["Ge", 0.375, 0.625, 0.2206], ["Ge", 0.625, 0.375, 0.2206], ["Ge", 0.875, 0.125, 0.2206], ["Ge", 0.625, 0.875, 0.2206], ["Ge", 0.875, 0.625, 0.2206], ["Ge", 0.0, 0.25, 0.1765], ["Ge", 0.25, 0.0, 0.1765], ["Ge", 0.0, 0.75, 0.1765], ["Ge", 0.25, 0.5, 0.1765], ["Ge", 0.5, 0.25, 0.1765], ["Ge", 0.75, 0.0, 0.1765], ["Ge", 0.5, 0.75, 0.1765], ["Ge", 0.75, 0.5, 0.1765], ["Ge", 0.125, 0.125, 0.1324], ["Ge", 0.375, 0.375, 0.1324], ["Ge", 0.125, 0.625, 0.1324], ["Ge", 0.375, 0.875, 0.1324], ["Ge", 0.625, 0.125, 0.1324], ["Ge", 0.875, 0.375, 0.1324], ["Ge", 0.625, 0.625, 0.1324], ["Ge", 0.875, 0.875, 0.1324], ["Ge", 0.0002, 0.0032, 0.0854], ["Ge", 0.2517, 0.2533, 0.0858], ["Ge", 0.0029, 0.4982, 0.0879], ["Ge", 0.2445, 0.7566, 0.0884], ["Ge", 0.5035, 0.0002, 0.0876], ["Ge", 0.7516, 0.2453, 0.0844], ["Ge", 0.4918, 0.5064, 0.0852], ["Ge", 0.7484, 0.75, 0.0889], ["Ge", 0.1281, 0.3838, 0.0398], ["Ge", 0.3776, 0.1234, 0.043], ["Ge", 0.1289, 0.8797, 0.0402], ["Ge", 0.3681, 0.6475, 0.0405], ["Ge", 0.6129, 0.3749, 0.0398], ["Ge", 0.8718, 0.1151, 0.0355], ["Ge", 0.631, 0.8759, 0.0439], ["Ge", 0.8848, 0.6377, 0.0454], ["Ge", 0.979, 0.2793, 0.9977], ["Ge", 0.2801, 0.9857, 0.9956], ["Ge", 0.9983, 0.7609, 0.992], ["Ge", 0.2093, 0.5542, 0.9963], ["Ge", 0.4941, 0.2424, 0.9927], ["Ge", 0.7709, 0.9517, 0.9866], ["Ge", 0.4878, 0.7868, 0.9962], ["Ge", 0.7879, 0.4728, 0.0132], ["O", 0.3158, 0.7592, 0.7561], ["Ho", 0.6816, 0.8126, 0.6595], ["Ho", 0.2403, 0.6011, 0.8849], ["O", 0.2059, 0.0793, 0.9583], ["Ho", 0.265, 0.1063, 0.5712], ["Ho", 0.6919, 0.271, 0.8995], ["Ho", 0.4127, 0.2601, 0.7353], ["O", 0.6899, 0.8872, 0.5409], ["N", 0.6403, 0.6192, 0.7532], ["O", 0.2425, 0.5993, 0.6918], ["N", 0.8692, 0.3884, 0.976], ["N", 0.4095, 0.9128, 0.9732], ["Si", 0.2688, 0.4588, 0.6963], ["O", 0.7318, 0.4617, 0.6921], ["O", 0.9999, 0.4961, 0.4954], ["O", 0.741, 0.6415, 0.6274], ["Ho", 0.4904, 0.2585, 0.5128], ["O", 0.3654, 0.0759, 0.6325], ["Si", 0.8212, 0.5406, 0.8597], ["O", 0.4089, 0.3898, 0.5513], ["O", 0.6369, 0.2914, 0.8354], ["Si", 0.6826, 0.6832, 0.7992], ["Ho", 0.7111, 0.6855, 0.5594], ["Ho", 0.3614, 0.3817, 0.6148], ["O", 0.5388, 0.8337, 0.8854], ["O", 0.8439, 0.0385, 0.9421], ["Ho", 0.1315, 0.5899, 0.6255], ["Ho", 0.5268, 0.4562, 0.8351], ["Ho", 0.9656, 0.7939, 0.8343], ["Si", 0.2574, 0.7244, 0.8009], ["O", 0.2838, 0.8768, 0.6696], ["N", 0.0846, 0.1492, 0.4595], ["O", 0.0112, 0.6036, 0.7449], ["O", 0.123, 0.1651, 0.874], ["O", 0.1274, 0.7903, 0.796], ["O", 0.5352, 0.0572, 0.4826], ["Ho", 0.5523, 0.1373, 0.6227], ["O", 0.0435, 0.7231, 0.6603], ["O", 0.5895, 0.9282, 0.6093], ["O", 0.5652, 0.6803, 0.9618], ["O", 0.8884, 0.1163, 0.8729], ["O", 0.1854, 0.1717, 0.7922], ["Ho", 0.9809, 0.1943, 0.8185], ["Si", 0.9601, 0.5134, 0.7797], ["O", 0.2577, 0.7741, 0.9168], ["O", 0.9018, 0.2788, 0.574], ["O", 0.6924, 0.2766, 0.4917], ["O", 0.3599, 0.1149, 0.8868], ["O", 0.5487, 0.1507, 0.6931], ["Ho", 0.8438, 0.9208, 0.7429], ["O", 0.4021, 0.4057, 0.6872], ["O", 0.3917, 0.3299, 0.9641], ["Si", 0.839, 0.18, 0.6046], ["Si", 0.1824, 0.8464, 0.5546], ["Ho", 0.8309, 0.2708, 0.7108], ["O", 0.5937, 0.1449, 0.769], ["O", 0.0731, 0.6172, 0.9715], ["O", 0.4659, 0.4489, 0.4793], ["O", 0.196, 0.4113, 0.6555], ["O", 0.3261, 0.5764, 0.6004], ["Ho", 0.0538, 0.2878, 0.6359], ["Ho", 0.4998, 0.9321, 0.5356], ["O", 0.6678, 0.0769, 0.8848], ["Ho", 0.7074, 0.7562, 0.9176], ["O", 0.8658, 0.3664, 0.4516], ["Si", 0.4682, 0.7495, 0.8539], ["O", 0.9742, 0.4803, 0.6369], ["O", 0.8226, 0.8848, 0.8789], ["O", 0.6313, 0.3699, 0.7592], ["O", 0.8478, 0.4041, 0.8757], ["Ho", 0.8901, 0.6132, 0.6794], ["O", 0.8451, 0.8073, 0.9763], ["O", 0.1609, 0.4192, 0.8901], ["O", 0.0664, 0.7026, 0.8833], ["O", 0.2379, 0.3822, 0.7372], ["O", 0.928, 0.5827, 0.825], ["O", 0.2087, 0.2641, 0.5953], ["O", 0.9719, 0.0334, 0.7841], ["Si", 0.2841, 0.0228, 0.6697], ["O", 0.5512, 0.3276, 0.6174], ["O", 0.6577, 0.9164, 0.9499], ["O", 0.149, 0.0663, 0.6598], ["O", 0.0473, 0.2623, 0.9468], ["N", 0.6149, 0.9177, 0.7242], ["O", 0.4593, 0.1133, 0.5596], ["O", 0.306, 0.0903, 0.7152], ["Ho", 0.2459, 0.2508, 0.9202], ["O", 0.3262, 0.8667, 0.5637], ["Ho", 0.221, 0.3926, 0.8029], ["O", 0.5634, 0.4103, 0.9006], ["O", 0.7936, 0.2687, 0.6431], ["O", 0.9473, 0.1076, 0.6247], ["Ho", 0.477, 0.5114, 0.9461], ["O", 0.8287, 0.7834, 0.6984], ["O", 0.3415, 0.8028, 0.8361], ["O", 0.8387, 0.711, 0.4976], ["N", 0.2529, 0.5835, 0.8159], ["O", 0.2476, 0.646, 0.4888], ["O", 0.7356, 0.4944, 0.5572], ["O", 0.1038, 0.9268, 0.8757], ["Ho", 0.0484, 0.6811, 0.5087], ["Si", 0.6725, 0.2528, 0.7891], ["Ho", 0.5046, 0.0096, 0.9182], ["O", 0.6343, 0.6149, 0.4644], ["O", 0.3075, 0.1994, 0.4992], ["Ho", 0.0158, 0.9289, 0.6377], ["O", 0.8358, 0.4692, 0.7579], ["O", 0.0281, 0.9223, 0.7108], ["O", 0.0246, 0.3926, 0.7941], ["O", 0.0515, 0.8593, 0.9481], ["Si", 0.6997, 0.4905, 0.7406], ["N", 0.6938, 0.5809, 0.838], ["O", 0.5181, 0.7001, 0.5602], ["Ho", 0.3933, 0.5654, 0.5319], ["O", 0.8109, 0.2352, 0.783], ["O", 0.2911, 0.5362, 0.9495], ["N", 0.7264, 0.1032, 0.5856], ["O", 0.0078, 0.2411, 0.7029], ["Si", 0.6248, 0.0647, 0.7239], ["O", 0.3991, 0.8692, 0.4723], ["O", 0.1628, 0.8525, 0.5021], ["Ho", 0.1051, 0.0961, 0.7308], ["Ho", 0.3989, 0.7493, 0.6185], ["Ho", 0.035, 0.0647, 0.9232], ["Ho", 0.4971, 0.7621, 0.7338], ["Si", 0.1279, 0.8146, 0.9078], ["O", 0.1265, 0.9627, 0.5773], ["O", 0.5133, 0.7268, 0.6691], ["O", 0.4078, 0.3441, 0.7988], ["Si", 0.7203, 0.9564, 0.5842], ["O", 0.8468, 0.6128, 0.903], ["O", 0.5791, 0.1781, 0.9523], ["O", 0.8195, 0.8832, 0.6104], ["Si", 0.7961, 0.0202, 0.8923], ["N", 0.1146, 0.7196, 0.5695], ["O", 0.5492, 0.7446, 0.8107], ["O", 0.4475, 0.6175, 0.8759], ["Ho", 0.9902, 0.458, 0.9216], ["Ho", 0.7058, 0.4367, 0.6228], ["Ho", 0.8427, 0.381, 0.5226], ["O", 0.7925, 0.7789, 0.7958], ["Ho", 0.2374, 0.05, 0.8413], ["Ho", 0.1424, 0.757, 0.7187], ["O", 0.7678, 0.0891, 0.7157]]}, "definitions": "The barrier for holes is the channel's valence edge less the insulator's, and that for electrons is the insulator's conduction edge less the channel's. By our own rule, the glass's valence edge passes over one filled level for every 20 anions, which in oxides usually puts it 0.2 to 0.7 eV under the highest, and with nitrogen can put it further. Its conduction edge passes over up to as many empty levels that are spread over fewer than ten atoms.", "run_times": ["r²SCAN and HSE06 on the channel's crystal in our DFT code (8 atoms): 44 s on 16 vCPUs (Intel Xeon).", "melt, quench and vibrations of the glass with PET-MAD, 6 runs (103 atoms): 984 to 1,941 s each on 4 vCPUs (AMD EPYC, Intel Xeon).", "r²SCAN relaxation of the glass in our DFT code, 6 runs (103 atoms): 131 to 362 s each on 16 vCPUs (AMD EPYC, Intel Xeon).", "levels of the glass in our DFT code, once with HSE06 and twice with dielectric-dependent PBE0, 6 runs (103 atoms): 192 to 350 s each on 16 vCPUs (AMD EPYC, Intel Xeon).", "melt and quench of the insulator on the channel with PET-MAD, 10 runs (232 atoms): 513 to 1,157 s each on 16 vCPUs (AMD EPYC, Intel Xeon).", "r²SCAN relaxation of the stack in our DFT code, 10 runs (232 atoms): 349 to 1,801 s each on 16 vCPUs (AMD EPYC, Intel Xeon)."]}